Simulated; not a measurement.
{"formula": "Bi3Ga5O12", "space_group": "Ia-3d", "property": "point defect", "of": {"defect": "Si on Ga's site", "site": ["Ga", "24d", 0.375, 0, 0.25]}, "method": {"name": "DD-RSH-CAM supercell at one k-point, with the atoms held where r²SCAN left them after a search in PBEsol, and corrected for its size", "program": "VASP 6.6.1, with our DFT code for the band gap and the permittivities, and pydefect 0.10.1 for the correction", "known_error": "Seventeen donors' levels were 0.19 eV from measured ones on average, but the six deeper than 0.1 eV were 0.4 off and the worst 1.7."}, "notes": ["Charges from +1 to −1 were calculated, in a supercell of 80 atoms whose images lie 10.9 Å apart. There, at one mean-value k-point, away from Γ, VASP relaxed twelve defect structures with PBEsol, and then, with r²SCAN, the best at each charge that the defect held. A relaxation stops, often at its first step in the second functional, once it is predicted to gain under 4 meV more in the first or 8 meV in the second, and that gain is counted. One that runs out of steps may have up to 50 meV left. The size correction (after Kumagai and Oba) uses a static permittivity of 54. Of two sites it is on the one that is lowest at a charge of +1, by 0.83 eV in PBEsol. Its other charges were started only there, and on another site its levels may differ.", "Only the nearest neighbours are listed, so longer bonds may be left out.", "In our tests on nine oxides of Zn, Cd or main-group metals, DD-RSH-CAM's gap was always wider than the measured one, by 0.7 eV on average. So this gap may be too wide, and levels may lie nearer one edge or both than is given.", "The remaining notes are on the crystal's structure and ground state.", "With spin–orbit coupling a gap in r²SCAN is usually too narrow, so it needn't be nearer the real one than the gap without."], "caution": "The crystal's structure or ground state is in some doubt; see the notes after the results.", "structure": {"cell": {"a": 12.534}, "sites": [["Bi", "24c", 0.125, 0, 0.25], ["Ga", "16a", 0, 0, 0], ["Ga", "24d", 0.375, 0, 0.25], ["O", "96h", 0.0311, 0.0514, 0.6478]], "relaxed_in": "r²SCAN", "starting_structure": "a calculated one from the Alexandria database"}, "values": {"host_band_gap_eV": 5.16, "stable_charges": [1, 0], "further_charges_may_be_stable": true, "transition_levels": [{"charges": "+1/0", "above_valence_band_eV": 4.56, "below_conduction_band_eV": 0.59}]}, "ground_state": {"method": "r²SCAN", "program": "our DFT code", "energy_above_hull_meV_per_atom": 25, "magnetic_order": "none"}, "notes_on_the_results": {"notes": ["VASP then ran DD-RSH-CAM on three of the defect's structures and on the perfect cell, with the atoms held. Those are the states that were stable in r²SCAN or might become so, and the hybrid hasn't tested any other charge. The valence-band top is the perfect cell's highest level, moved by r²SCAN's step from its k-point to the true top, and the gap of 5.2 eV is DD-RSH-CAM's by our DFT code. These values leave out spin–orbit coupling, which narrows the ground state's gap by 0.59 eV. DD-RSH-CAM's share of exact exchange falls from 100% at short range to 20% at long range, which is the inverse of the crystal's electronic permittivity, and is half way between at 0.4 Å.", "As the Fermi level rises through the gap, the defect's charge goes from +1 to 0. (+1/0) lies 4.56 eV above the valence-band top and 0.59 eV below the conduction-band bottom. No negative state was found to be stable in the gap (but no starting structure put a second electron into the first one's distortion).", "Counting from the valence-band top, the study from r²SCAN's energies, in HSE06's gap of 4.4 eV, has (+1/0) at 3.89 eV. That puts (+1/0) 0.52 eV below HSE06's conduction-band bottom. That study's energy at a charge of 0 isn't plain r²SCAN's, whose self-interaction tends to spread a carrier. The trapped electron's energy is taken from its orbital, as calculated in the same structure without that carrier. Not all of that study's levels are settled.", "At a charge of +1, it has 4 O at 1.65 Å, where Ga had 4 O at 1.86 Å. At a charge of 0, with one unpaired electron and 59% of the atoms' spin on two Bi, it has 4 O at 1.64 Å, where Ga had 4 O at 1.86 Å.", "With self-interaction taken out, the study in r²SCAN traps an electron 0.52 eV from the conduction-band bottom, at a charge of 0. Methods can differ by half an eV or more on such a carrier, even on one structure.", "The remaining notes are on the crystal's structure and ground state.", "The ground state's band edges weren't searched for again with spin–orbit coupling, so its gap with that may be too wide.", "Without spin–orbit coupling, a wide gap in r²SCAN of an oxide of Bi is typically within about 10% of the measured edge of absorption."]}, "run_times": {"this_property": ["Our DFT code, r²SCAN DFPT permittivity and Born charges with their ground state (80 atoms, 3×3×3 k-mesh, further k-points of its own for the field's response): 48 s on 16 vCPUs (AMD EPYC).", "Our DFT code, RPA@r²SCAN dielectric matrix at one q-point with its ground state (80 atoms, 1 k-point, 4,107 empty bands, 100 eV screening cutoff): 4.4 min on 16 vCPUs (AMD EPYC).", "Our DFT code, DD-RSH-CAM single point (80 atoms, 2×2×2 k-mesh): 4.7 min on 32 vCPUs (Intel Xeon).", "Our DFT code, DD-RSH-CAM's screened stand-in single point with band energies (80 atoms, 2×2×2 k-mesh, bands at 2 k-points): 10 min on 32 vCPUs (Intel Xeon).", "Our DFT code, r²SCAN single point (80 atoms, 3×3×3 k-mesh): 11 s on 16 vCPUs (AMD EPYC).", "Our DFT code, HSE06 single point with band energies (80 atoms, 2×2×2 k-mesh, bands at 2 k-points): 6.7 min on 32 vCPUs (Intel Xeon).", "Our DFT code, r²SCAN single point with band energies (80 atoms, 3×3×3 k-mesh, bands at 4 k-points): 14 s on 16 vCPUs (AMD EPYC).", "Our DFT code, r²SCAN DFPT Γ-point phonons, permittivity and Born charges with their ground state (80 atoms, 3×3×3 k-mesh, further k-points of its own for the field's response): 8.0 min on 16 vCPUs (AMD EPYC).", "pydefect, finite-size charge corrections, 20 runs: 2 to 3 s each on 4 vCPUs (AMD EPYC), summing to 48 s.", "Its runs, timed or not, include those on the perfect crystal, and the semilocal search for the defect's structures."]}}